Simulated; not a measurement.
{"formula": "LaB6", "space_group": "Pm-3m", "property": "the elastic constants, and the bulk, shear and Young's moduli", "method": {"name": "small strains, starting from the crystal as relaxed in vdW-DF3-opt2", "program": "VASP 6.6.1", "run_in": "vdW-DF3-opt2", "as_run": ["VASP strained the relaxed crystal, in vdW-DF3-opt2."], "in_general": "The cell is strained slightly along each independent direction, its atoms are relaxed, and the elastic constants are read from the stresses, in the ground state's own method and magnetic order. The moduli are Hill's means for a dense polycrystal at 0 K. They say how a perfect crystal gives at first, and nothing of when it yields or breaks. Our DFT code, VASP or ABINIT gives the forces and stresses, and our own scripts fit the constants to them. Outside our DFT code they also relax the atoms, and they correct VASP's stress for its cutoff."}, "notes": ["VASP strained the relaxed crystal, in vdW-DF3-opt2."], "values": {"bulk_modulus_in_GPa": 179, "shear_modulus_in_GPa": 133, "Young's_modulus_in_GPa": 320}, "structure": {"cell": {"a": 4.14}, "sites": [["La", "1a", 0, 0, 0], ["B", "6f", 0.1995, 0.5, 0.5]], "relaxed_in": "vdW-DF3-opt2", "starting_structure": "a measured one from the Crystallography Open Database"}, "notes_on_the_results": {"notes": ["Elastic constants in GPa (atoms relaxed under strains of about 2%): C₁₁ = 481, C₁₂ = 28.2, C₄₄ = 92.1.", "A polycrystal, by Hill's mean: bulk modulus 179 GPa, shear modulus 133 GPa, Young's modulus 320 GPa, Poisson's ratio 0.20."]}, "run_times": {"this_calculation": ["The learned potential PET-OMat, finite-difference Hessian to precondition DFT's relaxation, 2 runs (7 atoms): 13 s each on 4 vCPUs (AMD EPYC).", "VASP, vdW-DF3-opt2 relaxation in a fixed cell for the elastic constants, 2 runs (7 atoms, 16×16×16 k-mesh, 3 steps): 3.9 to 4.8 min each on 16 vCPUs.", "Together these used 2.3 vCPU-hours."]}}